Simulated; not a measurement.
{"formula": "Li3DySb2", "space_group": "P-3m1", "property": "point defect", "of": {"defect": "interstitial Dy"}, "method": {"name": "r²SCAN supercell at one k-point, searched from several starting structures in PBEsol, corrected for its size, and set against HSE06's band edges, with the 4f electrons of Dy held in the core, as many as Dy³⁺ has", "program": "VASP 6.6.1, with our DFT code for the band edges and the permittivity, and pydefect 0.10.1 for the correction", "known_error": "This sort of defect wasn't checked systematically, but donors' levels deeper than 0.1 eV were 0.4 eV from measured ones on average, and anion vacancies' 0.6 eV; any level at which the 4f shell of Dy gains or loses an electron is missing, and so is any charge that needs one; formation energies were 0.5 eV off for Schottky and Frenkel pairs, nearly all in halides, and a like calculation of neutral oxygen vacancies was 0.8 eV off; those tests had no host whose gap r²SCAN closes."}, "notes": ["Charges from +3 to −1 were calculated, in a supercell of 54 atoms whose images lie 10.6 Å apart. There, at one mean-value k-point, away from Γ, VASP relaxed 13 defect structures with PBEsol, and then, with r²SCAN, the best at each charge that the defect held. A relaxation stops, often at its first step in the second functional, once it is predicted to gain under 4 meV more in the first or 8 meV in the second, and that gain is counted. One that runs out of steps may have up to 50 meV left. The size correction (after Kumagai and Oba) uses a static permittivity of 24 to 28 by axis, from our DFT code's perturbation theory with r²SCAN. That functional gives this crystal next to no gap, so the permittivity is a rough one, from a coarse k-mesh that avoids the points of high symmetry.", "The remaining notes are on the crystal's structure and ground state.", "Dy is calculated as trivalent, with its 4f electrons held in the core, so their moment and levels are left out. Its PAW file is pslibrary's, regenerated with an added f projector that was set by agreement with VASP.", "The ground state's values with spin–orbit coupling are our DFT code's without it, plus the changes that VASP finds in r²SCAN, since our DFT code can't add it with our PAW files that hold 4f electrons in the core."], "caution": "Some of these results are doubtful; see the notes after them.", "structure": {"cell": {"a": 4.527, "c": 7.172}, "sites": [["Li", "1a", 0, 0, 0], ["Li", "2d", "1/3", "2/3", 0.1475], ["Dy", "1b", 0, 0, 0.5], ["Sb", "2d", "1/3", "2/3", 0.7479]], "relaxed_in": "r²SCAN", "starting_structure": "a calculated one from the Materials Project"}, "values": {"host_band_gap_eV": 0.12, "stable_charges": [3, 2, 1, 0], "transition_levels": [{"charges": "+3/+2", "above_valence_band_eV": 0.06, "below_conduction_band_eV": 0.06, "kind": "shallow donor"}, {"charges": "+2/+1", "above_valence_band_eV": 0.1, "below_conduction_band_eV": 0.03, "kind": "shallow donor"}, {"charges": "+1/0", "above_valence_band_eV": 0.12, "below_conduction_band_eV": 0.01, "kind": "shallow donor"}], "formation_energy_with_fermi_level_at_valence_band_top_eV": {"+3": 1.44, "+2": 1.51, "+1": 1.6, "0": 1.72}, "formation_energy_with_fermi_level_in_mid_gap_eV": 1.63, "growth_for_these_energies": {"favours_the_defect": "most", "chemical_potentials_from_elements_at_0_K_eV": {"Dy": -0.19}, "in_equilibrium_with": ["solid Li₃Sb from the Materials Project", "solid LiDySb (structure by analogy)"]}, "opposite_growth": {"chemical_potentials_from_elements_at_0_K_eV": {"Dy": -2.83}, "in_equilibrium_with": ["elemental Sb", "solid Li₂Sb from the Materials Project"], "adds_to_formation_energy_eV": 2.63}}, "ground_state": {"method": "r²SCAN", "program": "our DFT code", "energy_above_hull_meV_per_atom": 0, "magnetic_order_without_4f_moments": "none"}, "notes_on_the_results": {"notes": ["Aligned by the mean electrostatic potential, HSE06's valence-band top lies 0.13 eV below r²SCAN's, and its conduction-band bottom 0.01 eV below r²SCAN's, whose gap is 0.01 eV with the supercell's settings. Since its bands meet or nearly do, r²SCAN's edges needn't be the same states as HSE06's, so whatever rests on them is rough. Spin–orbit coupling is left out, and may narrow that gap by up to a few tenths of an eV. The 4f electrons of Dy are held in the core, so any band edge, level or trapping that they would bring is left out. Unless it is said below, a deep level stays put while those edges move, so its depth changes by that edge's shift.", "The level (+3/+2) is shallow: no deeper state of its electron was found by a search that began in PBEsol, and a hydrogen-like model with a calculated band mass of 0.32 free-electron masses binds it by roughly 0.059 eV. The level (+2/+1) is shallow: no deeper state of its electron was found by a search that began in PBEsol, and a hydrogen-like model with a calculated band mass of 0.32 free-electron masses binds it by roughly 0.026 eV. The level (+1/0) is shallow: no deeper state of its electron was found by a search that began in PBEsol, and a hydrogen-like model with a calculated band mass of 0.32 free-electron masses binds it by under 0.01 eV.", "At a charge of +3, it has 6 Li at 2.97 to 3.00 Å, 6 Sb at 3.13 to 3.25 Å and 2 Dy at 3.73 Å, and one Li atom has moved 3.8 Å away from it.", "From its element at 0 K, whatever else that would form, it costs 0.19 eV less.", "These further numbers aren't settled. A state at a charge of +2 isn't counted, since some of the charge is in a band. If it is counted, then by r²SCAN's own states, at +3, +2 and +1, (+3/+2) lies 0.13 eV inside the valence band, and the charge is +2 throughout the gap. A carrier in a wide orbital is counted from its band edge there, and moves with it from r²SCAN to HSE06. The energy of so spread an electron depends on the cell. At its one k-point, the perfect crystal's lowest empty level lies 0.28 eV above the conduction-band bottom. The formation energy in mid-gap is then 1.44 eV, under the conditions of growth that favour the defect most.", "The level (+3/+2) lies so near the valence-band top that the charge +3 may not be stable. The level (+2/+1) lies so near the valence-band top that the charge +2 may not be stable. Only its likeliest places were calculated, so a lower one may have been missed. At a charge of +3 it has pushed one Li so far that it may have taken that atom's site, and left that atom as the interstitial. The two may then cost less apart. With so narrow a gap in r²SCAN the bands are far from parabolic, so the band mass is rough, and so is a shallow level's depth. Only the nearest neighbours are listed, so longer bonds may be left out.", "The remaining notes are on the crystal's structure and ground state.", "The ground state's bands, in r²SCAN, touch or overlap only slightly, and that functional can close a real gap."]}, "run_times": {"this_property": ["Our DFT code, r²SCAN single point, 2 runs (6 atoms): 6 s (100 k-points) and 8 s (384 k-points) on 4 vCPUs (AMD EPYC).", "Our DFT code, HSE06 single point with band energies (6 atoms, 144 k-points, bands at 1 k-point): 38 s on 16 vCPUs (AMD EPYC).", "Our DFT code, r²SCAN single point with band energies (6 atoms, 196 k-points, bands at 4 k-points): 7 s on 4 vCPUs (AMD EPYC).", "Our DFT code, r²SCAN DFPT permittivity and Born charges with their ground state (6 atoms, 75 k-points): 1.8 min on 4 vCPUs (AMD EPYC).", "Our DFT code, r²SCAN DFPT Γ-point phonons with their ground state (6 atoms, 75 k-points): 4.2 min on 4 vCPUs (AMD EPYC).", "pydefect, finite-size charge corrections, 15 runs: 2 to 4 s each on 4 vCPUs, summing to 43 s.", "Its runs, timed or not, include those on the perfect crystal, and any on an element, but not those behind its hull of competing phases."]}}